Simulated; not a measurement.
{"property": "core-level binding energies and their shifts (XPS)", "surface": "hydroxylated α-Al₂O₃(0001), with 15.3 bridging OH per nm²", "species": "ZrBr4 (zirconium tetrabromide), adsorbed whole. Its Zr is bonded to 3 O of the surface. It accepts 6 hydrogen bonds.", "structure_from": "r²SCAN+rVV10 in our DFT code relaxed it, after a search with a learned potential. It's the lowest structure found in which the adsorbate stays whole, and its reactions, which may lead lower, weren't searched for. In that functional it lies at -2.75 eV from the clean slab and the free adsorbate.", "series": ["Core levels after adsorption of compounds of Zr on hydroxylated α-Al₂O₃(0001), with 15.3 bridging OH per nm², changing the ligands", "Core levels after adsorption of the compounds MBr4 on hydroxylated α-Al₂O₃(0001), with 15.3 bridging OH per nm², changing the central atom M", "Core levels after adsorption of ZrBr4 on the metals, nitrides and oxides that meet in selective deposition, changing the surface"], "slab": "The slab was cut from the bulk crystal, with 4 Al–O₃–Al layers, of which the lowest is held. Each outer Al was replaced by three H. Its back is bare and relaxed. Here its cell has 49 Al, 84 O, 21 H, Zr and 4 Br in all, on 1.37 nm², which makes 0.73 of the added species per nm².", "definition": "A binding energy is the energy that takes one electron out of that atom's core shell, with the other electrons relaxed and the nuclei held, as in the main line of an X-ray photoelectron spectrum (XPS). It counts from the clean face's vacuum level, with the substrate's own lines held where they are on the clean face, as spectra are aligned in practice. A measured spectrum counts from the sample's Fermi level, and so lies several eV lower, so it's the distances between the lines here, the substrate's included, that compare with one. A shift is this line less the other, so that a positive one is a higher binding energy. Its initial-state part is the change in the depth of the shell's Kohn–Sham level without a hole, and its final-state part is the rest, which is negative where the hole is better screened. Satellites, multiplets and vibrations are left out.", "method": "Plane-wave PAW DFT in VASP 6.6.1, in r²SCAN, HSE06 and PBEsol, all on that one structure, with a cutoff of 450 eV, real-space projectors, Gaussian smearing of 0.05 eV, the Γ point, and the Coulomb kernel cut off across the vacuum. The PAW files are Al_GW, O, H, Zr_sv and Br_GW. Each energy is the difference of two self-consistent total energies, with and without the hole (ΔSCF). The hole is spherical and has no spin, and the rest of the core is frozen. The runs have no spin. The electron leaves the slab. Our own classical correction turns the thin slab, with a hole in every cell, into a thick solid with one hole. It treats the hole as a charge in a layered dielectric (after Komsa and Pasquarello, Phys. Rev. Lett. 110, 095505, 2013), whose permittivity is the slab's own answer to a field in r²SCAN. With a hole the bands' fillings are held, with few or no empty bands, so VASP's warnings of too few bands and of their order are expected. The energy is minimised until a step gains under 3 meV, or for at most 16 steps (twice, if those still gain over 30), in PBEsol from the ground state's orbitals, and then in each other functional from the last one's. That aims at the state which grows out of the ground state, though where the hole pulls an empty level down, electrons can drift into it. Charges are Bader's, from critic2, and count the hole's own. They're only a rough guide to a shift, since a hole makes its atom's basin swell, and the border between two atoms of one element moves easily. So a species' gain of Bader electrons overstates what the hole draws from the slab, most of all where its atom is bonded to the surface. A bond here is a distance within about 0.4 Å of the sum of two covalent radii.", "scale": "The calculation gives only differences, so each functional is made to match one measured line of each element, which no shift depends on: Zr 3d5/2 at 178.8 eV from the Fermi level in zirconium (as given by the X-Ray Data Booklet), with HSE06 made to match r²SCAN on ZrCl4 gas instead; Br 3d5/2 at 77.36 eV in HBr gas (as given by Beach, 1985); O 1s at 539.9 eV in H2O gas (as given by Ozaki et al., 2016); Al 2p3/2 at 72.7 eV from the Fermi level in aluminium (as given by Preobrajenski et al., 2021), with HSE06 made to match r²SCAN on AlCl3 gas instead. ", "known_errors": "Our lab check was on OH, water and small molecules on oxides, half of them on TiO₂. r²SCAN missed 14 measured shifts between two lines of one element in one sample by 0.30 eV on average, or 11% of their mean size (HSE06 by 0.31 eV and PBEsol by 0.29 eV), and by 1.1 at most, and had the right sign in 14 of the 14 of 0.2 eV or more. It missed 4 distances between lines of unlike elements by 0.34 eV on average, or 0.16% (HSE06 by 0.26 eV and PBEsol by 0.53 eV), and by 0.5 at most. That met our own marks. It had no case like this one, with such a species on this sort of substrate, so these values' errors may be larger. A transition metal's own line in a compound is less sure: r²SCAN missed 6 measured shifts of Ti, Cr, Fe and Co between gases by 0.45 eV on average, or 18% (HSE06 by 0.30 eV). The scale of Zr and Al is set in a metallic crystal, and carries over to other materials less well. On such scales r²SCAN's binding energies of gases were off from measurements by -0.1 to +0.1 eV for Sn, -1.2 to -0.3 eV for Ti, -1.1 to -0.3 eV for Cr, +0.3 to +0.4 eV for Fe and +0.2 to +0.9 eV for Co (at most 0.3%), and no other element was tested. A distance between such a line and another element's has that error too, and shifts between like compounds should be surer. On the molecules by which we chose the PAW files, r²SCAN's shifts differed on average from those of all-electron PySCF, whose whole core relaxes, by 0.05 eV for Zr (2%; 4 molecules; 0.05 eV in the final-state part alone), 0.08 eV for Br (3%; 4 molecules; 0.01 eV in the final-state part alone), 0.03 eV for O (2%; 8 molecules; 0.05 eV in the final-state part alone) and 0.15 eV for Al (6%; 6 molecules; 0.09 eV in the final-state part alone). In tests on a few insulators and semiconductors, a line moved by 0.03 eV on average and 0.16 at most with the holes twice as far apart, at the same coverage (21 holes, in PBEsol); by 0.03 eV on average and 0.10 at most with a thicker slab (9 holes, in PBEsol); by 0.01 eV on average and 0.08 at most with a finer k-mesh (15 holes, in PBEsol); by 0.03 eV on average and 0.13 at most with a cutoff of 600 eV and exact projectors (9 holes, in r²SCAN). Between our thin slabs of one compound, the distance of the substrate's own lines from each other varies by up to about 0.4 eV (0.7 in SrTiO₃). No shift of a surface species from a free molecule was checked against measurements, and such a one also has the error of the face's vacuum level. The lines are for this coverage, and include the field of the species in the other cells. In three PBEsol tests outside metals, a quarter of the coverage moved a line by 0.14 to 0.37 eV, or 14 to 27% of the species' change to the vacuum level. A line also depends on its structure: bonds 0.02 Å shorter moved one molecule's Hf 4f by 0.22 eV.", "substrate": {"about": "Its own lines are of a hole on one atom near the clean slab's middle, which is only 4 Å under its outermost atoms, moved by their initial-state shifts to the mean of that element's atoms there.", "binding_energy_eV": {"Al 2p3/2": {"r²SCAN": 77.52, "HSE06": 77.42, "PBEsol": 77.28}, "O 1s": {"r²SCAN": 534.24, "HSE06": 534.16, "PBEsol": 534.34}}, "standard_deviation_of_those_atoms'_levels_in_r²SCAN_eV": {"Al": 0.13, "O": 0.04}, "electronic_permittivity_in_the_slab's_middle_in_r²SCAN": 3.2, "change_of_the_vacuum_level_from_the_clean_face's_in_r²SCAN_eV": 2.05}, "lines": [{"line": "Zr 3d5/2", "atom": "Zr1", "which_is": "Zr in ZrBr4, bonded to 4 Br, and to 3 O of the surface", "atoms_like_it_with_itself": 1, "bond_lengths_ang": {"Br": [2.62, 2.66, 2.67, 2.72], "surface O": [2.23, 2.28, 2.33]}, "height_over_the_clean_face's_outermost_heavy_atom_ang": 1.8, "binding_energy_eV": {"r²SCAN": 186.34, "HSE06": 186.34, "PBEsol": 185.93}, "shifts": [{"from": "free ZrBr4's Zr bonded to 4 Br", "eV": {"r²SCAN": -2.46, "HSE06": -2.44, "PBEsol": -2.48}, "initial-state_part_in_r²SCAN_eV": -1.52, "final-state_part_in_r²SCAN_eV": -0.94}], "in_r²SCAN": {"bader_charge_without_and_with_the_hole_e": [2.41, 2.27], "species'_gain_of_bader_electrons_with_the_hole": 0.33, "correction_for_the_hole's_images_already_included_eV": 2.46}}, {"line": "Br 3d5/2", "atom": "Br2", "which_is": "Br in ZrBr4, bonded to Zr", "atoms_like_it_with_itself": 4, "bond_lengths_ang": {"Zr": [2.66]}, "hydrogen_bonds": ["accepted from O, 2.47 Å from the H", "accepted from O, 2.66 Å from the H"], "height_over_the_clean_face's_outermost_heavy_atom_ang": 2.8, "binding_energy_eV": {"r²SCAN": 72.37, "HSE06": 72.36, "PBEsol": 72.47}, "shifts": [{"from": "free ZrBr4's Br bonded to Zr", "eV": {"r²SCAN": -3.69, "HSE06": -3.73, "PBEsol": -3.6}, "initial-state_part_in_r²SCAN_eV": -2.81, "final-state_part_in_r²SCAN_eV": -0.88}], "in_r²SCAN": {"bader_charge_without_and_with_the_hole_e": [-0.62, 0.06], "species'_gain_of_bader_electrons_with_the_hole": 0.17, "range_of_the_like_atoms'_initial-state_shifts_from_this_one_eV": [-0.02, 0.09], "correction_for_the_hole's_images_already_included_eV": 2.51}}, {"line": "O 1s", "atom": "O3", "which_is": "surface O bonded to H and 2 Al, and to Zr of the species", "atoms_like_it_with_itself": 3, "bond_lengths_ang": {"H": [0.99], "Al": [1.9, 2.01], "species Zr": [2.28]}, "hydrogen_bonds": ["donated to O, 2.10 Å from the H", "donated to O, 2.01 Å from the H"], "height_over_the_clean_face's_outermost_heavy_atom_ang": 0.0, "binding_energy_eV": {"r²SCAN": 536.07, "HSE06": 536.03, "PBEsol": 536.04}, "shifts": [{"from": "the substrate's own line", "eV": {"r²SCAN": 1.83, "HSE06": 1.87, "PBEsol": 1.7}, "initial-state_part_in_r²SCAN_eV": 1.57, "final-state_part_in_r²SCAN_eV": 0.26}], "in_r²SCAN": {"bader_charge_without_and_with_the_hole_e": [-1.48, -0.94], "range_of_the_like_atoms'_initial-state_shifts_from_this_one_eV": [-0.08, 0.15], "correction_for_the_hole's_images_already_included_eV": 2.29}}], "agreement_of_the_functionals": {"shifts_whose_sign_they_agree_on": 3, "shifts_whose_sign_they_disagree_on": 0, "their_mean_span": "0.12 eV, or 4% of the shifts' mean size"}, "clean_face's_top_atoms'_binding_energies_in_r²SCAN_eV": ["O bonded to H and 2 Al, 0.0 Å deep: 535.89", "O bonded to 4 Al, 2.2 Å deep: 534.48"], "structure": {"about": "In Å, with z along the outward normal. The atoms with lines are numbered, and the rest of the species and the slab's nearest atoms follow.", "cell_ang": [[12.576, 0.0, 0.0], [-6.288, 10.891, 0.0], [0.0, 0.0, 20.0]], "atoms": ["Zr1 0.00 0.00 0.00", "Br2 1.63 -1.81 1.06", "O3 1.40 -0.34 -1.76", "Br 1.69 1.66 1.11", "Br -1.81 1.69 1.02", "Br -1.80 -1.77 1.01", "H 2.18 0.26 -1.74", "Al 1.86 -1.94 -2.69", "Al 0.06 0.14 -3.16", "O -1.04 -0.82 -1.80", "H 2.58 2.31 -0.92", "H -3.01 1.20 -0.89", "O -0.19 1.53 -1.75", "H 0.95 -3.16 -0.90", "H -3.44 -1.62 -0.86", "H -2.14 -3.38 -0.87", "O 0.47 -1.46 -3.94", "H 3.42 -2.19 -0.87", "H -0.91 -1.80 -1.81", "O 2.95 -0.97 -3.91", "O 1.23 1.29 -3.95", "O 0.69 -3.00 -1.82", "O 2.48 2.24 -1.87", "O 3.36 -2.37 -1.81", "H -1.09 1.94 -1.74", "O 4.27 0.08 -1.80", "H -1.82 3.92 -0.88", "O -2.99 1.13 -1.85", "H 4.50 -0.14 -0.89", "Al 0.96 2.74 -2.66"]}, "run_times": ["the ground state of a slab in VASP, in PBEsol and then r²SCAN and then HSE06, with its answer to a field (159 atoms): 1,550 s on 16 vCPUs (Intel Xeon).", "a core hole of a slab in VASP, in PBEsol and then r²SCAN and then HSE06, 3 runs (159 atoms): 854 to 1,498 s each on 16 vCPUs (AMD EPYC, Intel Xeon)."]}